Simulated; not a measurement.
{"property": "binding of a point defect to a dislocation", "host": "C", "host_structure": "diamond-cubic", "dislocation": "perfect 60° dislocation", "burgers_vector": "1/2⟨110⟩, 2.52 Å long", "line": "⟨110⟩", "glide_plane": "{111}", "form": "glide set, with a 5/7 ring and its core atoms paired along the line (rings as seen along the line)", "defect": "interstitial Na", "series": ["Interstitials at the perfect 60° dislocation (glide set) in diamond, by defect", "Interstitial Na at the dislocations of diamond, by dislocation", "Interstitial Na at the perfect 60° dislocation (glide set) in diamond-cubic elements, by host"], "definition": "The defect's energy in the perfect crystal less that at its best place found at the core, each over the same cell without it, so that a positive value means attraction. The defect is defined by the atoms added and removed, and may take any shape. The main value has the Fermi level at the middle of each method's own gap, and on each side the charge that HSE06 makes stable there, among those found. The cores' own bands keep their filling.", "cell": "A periodic cell of 576 atoms, 10.1 Å long along the line, has two straight dislocations of opposite sign. Each lies 12 Å from the nearest other, and the cell was strained to cancel its mean stress, except along the line. They were begun undissociated, and the cell is too small for widely split partials. One dislocation takes the defect.", "method": "Plane-wave PAW DFT in our DFT code, at 0 K, with no vibrations or spin–orbit coupling. Every run has a cutoff of 330 eV (the middle of its fade, and below the program's default for many elements) and Gaussian smearing of 0.01 eV. r²SCAN relaxed the structures, at its own lattice. The values in HSE06 and a dielectric-dependent r²SCAN hybrid (17.3% exact exchange, which is 1/ε∞ in r²SCAN) are single points on those. Each supercell's energy follows our DFT code's search for lower electronic states, magnetic ones included. The reference is a perfect supercell of 576 atoms with the same length along the line. Forces are under 0.02 eV/Å, at the k-point (¼, ¼, ¼). Charged cells have Kumagai and Oba's correction, with r²SCAN's static permittivity (a mean of 5.8), and the two cells are aligned by the potential at the atoms farthest from the cores. A charge counts only where our own test finds its carriers bound to the defect, and not spread through the cell or along a core. A carrier that only a hybrid's own relaxation would trap is missed.", "search": "At the core the learned potential PET-MAD made 96 relaxations, from unlike hollows and other places and from random leaps. At each charge of the main search another learned potential relaxed 76 starts. In 232 more in all, the interstitial had changed places with a near atom. DFT relaxed 12 structures: the lowest of those, and at other charges its own lowest. The perfect crystal was searched likewise, with 4 in DFT.", "known_errors": "This kind of calculation missed its small check against measurements. In Si, r²SCAN binds neutral O 44% and neutral B 90% more strongly than measured, and neutral Au 53% more weakly, though measurements average over sites. A weaker check of sites, mostly against images of nitride alloys, passed with 9 of 10: in eight cases in GaN, AlN and diamond (four from one experiment) r²SCAN puts the solute on the observed side of the core, as its size alone would, and in GaN it picks the dislocation that gathers more Al, but not the one that gathers more Mg. Binding energies in other hosts, and the charge levels, are unchecked. In 15 repeats, a cell with 1.8 times the atoms changed r²SCAN's binding by 0.025 eV (3%) on average, and by up to 0.08 eV (20%) for a charged dopant in GaAs. In 5, a longer line changed it by 0.016 eV (1%) on average. In 29 random cases, two searches from different seeds, one twice as wide and neither with exchanges of atoms, gave main values within 0.05 eV in 25. For a vacancy and an interstitial in SiC they differed by 0.6 and 0.7 eV (19 and 66%). In 6 cases the energy at some charge differed by over 0.1 eV, so the other charges and the levels are less sure. On 67 bindings in 14 semiconductors, r²SCAN in VASP differed by 0.024 eV (2%) on average, and at most by 0.18 eV (43%), for Cu in InP. That leaves out five in which VASP ended in another spin state, and those in which it gave no value. In 58 tests of r²SCAN, PBEsol and RPBE on small cells, these settings gave forces within 0.5% of those at 600 eV with the default cores.", "charge": {"at_the_core": 0, "in_the_perfect_crystal": 1}, "binding_energy_eV": {"r²SCAN": 10.6, "HSE06": 10.4, "dielectric-dependent r²SCAN hybrid": 10.67}, "agreement": "All find attraction. They span 0.27 eV, or 3% of their mean size.", "by_charge": {"+1": {"r²SCAN at the core": "12 C at 1.94–2.32 Å, 0.0 μB", "r²SCAN in the perfect crystal": "10 C at 1.73–1.92 Å, 0.0 μB", "binding_eV": {"r²SCAN": 10.05, "HSE06": 9.99}}, "0": {"r²SCAN at the core": "12 C at 1.94–2.41 Å, 1.0 μB", "r²SCAN in the perfect crystal": "10 C at 1.73–2.03 Å, 1.0 μB", "binding_eV": {"r²SCAN": 11.61, "HSE06": 11.6}}, "−1": {"r²SCAN at the core": "11 C at 1.93–2.25 Å, 0.0 μB", "r²SCAN in the perfect crystal": "10 C at 1.74–2.09 Å, 0.0 μB", "binding_eV": {"r²SCAN": 12.32, "HSE06": 12.26}}, "−2": {"r²SCAN at the core": "11 C at 1.93–2.41 Å, 1.0 μB", "r²SCAN in the perfect crystal": "not calculated"}, "−3": {"r²SCAN at the core": "10 C at 1.93–2.28 Å, 0.0 μB, but not stable while the clean core is neutral, so the core itself may hold these carriers", "r²SCAN in the perfect crystal": "not calculated"}}, "charge_levels": {"about": "Transitions between the charges that count, in eV above the perfect crystal's valence edge, so with no shallow, hydrogen-like ones. HSE06 has only the charges that r²SCAN makes stable, or nearly so, in or near its gap, at the core or in the crystal. The core's are given only within the window in which the clean core stays neutral, as judged by the clean array's bands and by opening a bond to trap two carriers. Here it's narrowed by a deeper trap, which separate runs found by relaxing a guest's charged form without the guest.", "r²SCAN": {"crystal's_gap": 4.38, "in_the_perfect_crystal": {"+1/0": 3.2, "0/−1": 3.87}, "window": [0.06, 3.38], "at_the_core": {"+1/0": 1.64, "0/−1": 3.16}, "binding_eV_with_the_Fermi_level_at_the_window's_ends": [10.05, 11.83]}, "HSE06": {"crystal's_gap": 5.29, "in_the_perfect_crystal": {"+1/0": 3.85, "0/−1": 4.44}, "window": [0.05, 4.2], "at_the_core": {"+1/0": 2.23, "0/−1": 3.78, "−1/−2": 4.15}, "binding_eV_with_the_Fermi_level_at_the_window's_ends": [9.99, 12.07]}}, "structures_in_r²SCAN": {"about": "Of the main states. Atoms are given in Å from the guest, with z along the line, and at the core y normal to {111}. The crystal's nearest neighbours are 1.54 Å apart. An interstitial's clean site is the six nearest atoms of the clean cell. A Löwdin charge depends on its basis, and suits only a comparison of the two places.", "clean_core": {"period_ang": 5.03, "in_5.03_ang_of_line": {"rings_of_3_4_5_or_7_atoms": {"5": 5, "7": 6}, "atoms_without_their_four_usual_neighbours": {}}, "shortest_and_longest_bonds_ang": {"C–C": [1.45, 1.84]}, "least_and_greatest_bond_angle_deg": [93, 139]}, "at_the_core": {"ang_from_the_core's_middle": 0.3, "side": "level with its middle", "clean_site's_Voronoi_volume_percent_over_the_crystal's": 12.7, "electron's_potential_energy_at_the_clean_site_over_the_far_atoms'_eV": -0.29, "nearest_atoms": "12 C at 1.94–2.41 Å", "host_atoms_that_moved_over_0.3_bonds": 0, "Lowdin_charge_e": 0.82, "moment_added_to_the_cell_muB": 1.0, "guest's_Hirshfeld_moment_muB": 0.02, "atoms": ["Na 0.00 0.00 0.00", "C -0.60 -1.85 0.10", "C 1.33 1.08 -0.95", "C -1.47 0.34 1.32", "C 1.95 0.42 0.38", "C -0.19 1.10 1.74", "C -1.53 0.39 -1.36", "C 1.78 -1.09 0.36", "C -0.30 1.19 -1.75", "C -1.24 -1.26 -1.21", "C -1.22 -1.26 1.34", "C 1.33 1.01 1.67", "C -2.25 0.87 -0.09", "C -0.44 2.53 1.01"]}, "in_the_perfect_crystal": {"nearest_atoms": "10 C at 1.73–1.92 Å", "host_atoms_that_moved_over_0.3_bonds": 0, "Lowdin_charge_e": 0.86, "moment_added_to_the_cell_muB": 0.0, "charge_correction_eV": 0.21, "atoms": ["Na 0.00 0.00 0.00", "C -0.01 -1.73 0.00", "C 1.63 0.58 0.00", "C -0.82 0.58 1.41", "C -0.82 0.58 -1.41", "C 1.56 -1.10 0.00", "C -0.79 -1.10 1.35", "C -0.79 -1.10 -1.35", "C 0.78 1.11 -1.35", "C 0.78 1.11 1.35", "C -1.57 1.11 0.00"]}}, "run_times": ["r²SCAN relaxation of the host alone in the dipole's cell, with a search for lower electronic states, in our DFT code (576 atoms): 324 s on 8 vCPUs (AMD EPYC).", "a search of a defect's sites and shapes, with the learned potential PET-MAD, 2 runs (576 atoms): 384 to 1,683 s each on 16 vCPUs (AMD EPYC, Intel Xeon).", "r²SCAN relaxation of the defect in the dipole's cell, with a search for lower electronic states, in our DFT code, 12 runs (577 atoms): 15 to 93 s each on one H100.", "relaxations with a learned potential, and not DFT, 19 runs (577 atoms): 7 to 45 s each on one shared H100.", "r²SCAN relaxation of the host after the guest has left, in the dipole's cell, with a search for lower electronic states, in our DFT code, 3 runs (576 atoms): 14 to 15 s each on one H100.", "HSE06 single point of the defect in the dipole's cell, with a search for lower electronic states, in our DFT code, 5 runs (577 atoms): 23 to 28 s each on one H100.", "HSE06 single point of the host alone in the dipole's cell, with a search for lower electronic states, in our DFT code (576 atoms): 25 s on one H200.", "r²SCAN relaxation of carriers that the clean core traps, in the dipole's cell, with a search for lower electronic states, in our DFT code, 2 runs (576 atoms): 323 to 1,879 s each on 8 vCPUs (AMD EPYC).", "dielectric-dependent r²SCAN hybrid single point of the defect in the dipole's cell, with a search for lower electronic states, in our DFT code (577 atoms): 28 s on one H100.", "dielectric-dependent r²SCAN hybrid single point of the host alone in the dipole's cell, with a search for lower electronic states, in our DFT code (576 atoms): 32 s on one H200.", "r²SCAN relaxation of the host alone in the perfect supercell, with a search for lower electronic states, in our DFT code (576 atoms): 261 s on 8 vCPUs (AMD EPYC).", "r²SCAN relaxation of the defect in the perfect supercell, with a search for lower electronic states, in our DFT code, 4 runs (577 atoms): 14 to 24 s each on one H100.", "HSE06 single point of the defect in the perfect supercell, with a search for lower electronic states, in our DFT code, 3 runs (577 atoms): 23 to 26 s each on one H100.", "HSE06 single point of the host alone in the perfect supercell, with a search for lower electronic states, in our DFT code (576 atoms): 25 s on one H200.", "dielectric-dependent r²SCAN hybrid single point of the defect in the perfect supercell, with a search for lower electronic states, in our DFT code (577 atoms): 29 s on one H100.", "dielectric-dependent r²SCAN hybrid single point of the host alone in the perfect supercell, with a search for lower electronic states, in our DFT code (576 atoms): 42 s on one H200."]}